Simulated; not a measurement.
{"formula": "Cu2MgSiS4", "space_group": "I-42m", "property": "point defect", "of": {"defect": "Cu vacancy"}, "method": {"name": "r²SCAN supercell at one k-point, searched from several starting structures in PBEsol, corrected for its size, and set against HSE06's band edges", "program": "VASP 6.6.1, with our DFT code for the band edges and the permittivity, and pydefect 0.10.1 for the correction"}, "notes": ["Charges from +1 to −1 were calculated, in a supercell of 48 atoms whose images lie 9.9 Å apart. There, at one mean-value k-point, away from Γ, VASP relaxed six defect structures with PBEsol, and then, with r²SCAN, the best at each charge that the defect held. A relaxation stops, often at its first step in the second functional, once it is predicted to gain under 4 meV more in the first or 8 meV in the second, and that gain is counted. One that runs out of steps may have up to 50 meV left. The size correction (after Kumagai and Oba) uses a static permittivity of 8.2.", "The remaining notes are on the crystal's structure and ground state.", "r²SCAN puts Cu's and Ag's filled d levels too high, so such a compound's gap is typically 0.6 to 1.1 eV too narrow, and can close."], "caution": "Some of these results are doubtful; see the notes after them.", "values": {"host_band_gap_eV": 2.98, "stable_charges": [0, -1], "transition_levels": [{"charges": "0/-1", "above_valence_band_eV": 0.22, "below_conduction_band_eV": 2.75, "kind": "shallow acceptor"}], "formation_energy_with_fermi_level_at_valence_band_top_eV": {"0": 1.38, "-1": 1.6}, "formation_energy_with_fermi_level_in_mid_gap_eV": 0.12, "growth_for_these_energies": {"favours_the_defect": "most", "chemical_potentials_from_elements_at_0_K_eV": {"Cu": 0.0}, "in_equilibrium_with": ["elemental Cu"]}}, "structure": {"cell": {"a": 5.391, "c": 10.228}, "sites": [["Cu", "4d", 0, 0.5, 0.25], ["Mg", "2a", 0, 0, 0], ["Si", "2b", 0, 0, 0.5], ["S", "8i", 0.2249, 0.2249, 0.3742]], "relaxed_in": "r²SCAN", "starting_structure": "a calculated one from the Open Quantum Materials Database"}, "ground_state": {"method": "r²SCAN", "program": "our DFT code", "energy_above_hull_meV_per_atom": 3, "magnetic_order": "none"}, "notes_on_the_results": {"notes": ["Aligned by the mean electrostatic potential, HSE06's valence-band top lies 0.78 eV below r²SCAN's, and its conduction-band bottom 0.07 eV above r²SCAN's, whose gap is 2.13 eV with the supercell's settings. Unless it is said below, a deep level stays put while those edges move, so its depth changes by that edge's shift.", "The level (0/−1) is shallow: no deeper state of its hole was found by a search that began in PBEsol, and a hydrogen-like model with a calculated band mass of 1.1 free-electron masses binds it by roughly 0.22 eV.", "At a charge of −1, its 4 nearest S (at first 2.30 Å away) move about 0.05 Å inwards.", "These energies put the crystal 3 meV per atom above its competing phases of other formulas, which is within the functional's error, so it is taken as level with them, which narrows the chemical potentials' range or fixes them.", "With the Fermi level less than 1.37 eV below the conduction-band bottom its energy is below zero, so it would form until it had pushed the Fermi level back.", "HSE06 often makes so wide a gap too narrow, by a few tenths of an eV or, in the widest, by over 2 eV, so levels may lie further from one edge or both than is given, and one just inside the true gap may be missed. The edges' error also passes into the formation energies of charged states, and of those with a shallow or localised carrier."], "on_the_method": {"known_error": "This sort of defect wasn't checked systematically, but donors' levels deeper than 0.1 eV were 0.4 eV from measured ones on average, and anion vacancies' 0.6 eV; formation energies were 0.5 eV off for Schottky and Frenkel pairs, nearly all in halides, and a like calculation of neutral oxygen vacancies was 0.8 eV off."}}, "run_times": {"this_property": ["Our DFT code, r²SCAN single point (8 atoms, 75 k-points): 7 s on 4 vCPUs (Intel Xeon).", "Our DFT code, HSE06 single point with band energies (8 atoms, 75 k-points, bands at 4 k-points): 22 s on 16 vCPUs (Intel Xeon).", "Our DFT code, r²SCAN single point with band energies (8 atoms, 147 k-points, bands at 4 k-points): 7 s on 4 vCPUs (Intel Xeon).", "Our DFT code, r²SCAN DFPT Γ-point phonons, permittivity and Born charges with their ground state (8 atoms, 5×5×5 k-mesh, further k-points of its own for the field's response): 21 s on 16 vCPUs (AMD EPYC).", "pydefect, finite-size charge corrections, 5 runs: 2 to 3 s each on 4 vCPUs (AMD EPYC), summing to 12 s.", "Its runs, timed or not, include those on the perfect crystal, and any on an element, but not those behind its hull of competing phases."]}}